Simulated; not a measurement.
{"formula": "CrV3(PO4)6", "space_group": "R3", "property": "band gap", "method": {"name": "HSE06, without phonons or spin–orbit coupling", "program": "dft", "known_error": "In our tests on 44 magnetic insulators of 3d metals, HSE06 missed the measured gap, mostly an edge of absorption, by 0.7 eV on average, and was usually too wide."}, "notes": ["Coordinates of k are in the reciprocal axes of the conventional cell.", "The remaining notes are on the crystal's structure and ground state.", "r²SCAN+U can choose the wrong magnetic order, or give one to a crystal that really has none."], "caution": "The crystal's structure or ground state is in some doubt; see the notes after the results.", "values": {"band_gap_eV": 1.93, "gap_type": "direct", "valence_top_at": "zone-boundary point k = (0, 0.5, 1)", "conduction_bottom_at": "zone-boundary point k = (0, 0.5, 1)", "least_direct_gap_eV": 1.93, "sizes_of_the_largest_moments_within_atomic_spheres_μB": {"Cr": 2.43}}, "structure": {"cell": {"a": 8.3, "c": 21.454}, "sites": [["Cr", "3a", 0, 0, 0.0016], ["V", "3a", 0, 0, 0.2211], ["V", "3a", 0, 0, 0.4983], ["V", "3a", 0, 0, 0.7168], ["P", "9b", 0.0038, 0.2824, 0.108], ["P", "9b", -0.0023, 0.7198, 0.6093], ["O", "9b", -0.0112, 0.8136, 0.549], ["O", "9b", 0.064, 0.2099, 0.7634], ["O", "9b", 0.0023, 0.8226, 0.2695], ["O", "9b", 0.0708, 0.218, 0.0538], ["O", "9b", 0.1444, 0.4915, 0.1174], ["O", "9b", 0.1864, 0.7409, 0.6164], ["O", "9b", 0.1557, 0.4753, 0.8352], ["O", "9b", 0.192, 0.7315, 0.3313]], "relaxed_in": "r²SCAN+U (U = 1 eV on Cr and 1 eV on V)", "starting_structure": "a calculated one from the Materials Project"}, "ground_state": {"method": "r²SCAN+U", "program": "dft", "energy_above_hull_meV_per_atom": 36, "band_gap_eV": 0.9, "magnetic_order": "ferromagnetic", "kind_of_order_is_decided_in_this_method": false}, "notes_on_the_results": {"notes": ["Both edges belong to the majority spin.", "The conduction bands are as low at the zone-boundary point k = (0, 0, 1.5), to within 0.01 eV.", "The remaining notes are on the crystal's structure and ground state.", "The magnetic order is undecided, since the lowest states are too close to rank with confidence. The spins lie 8.3 Å or more apart and hardly couple, so they would be paramagnetic at all but the lowest temperatures."]}, "run_times": {"this_property": ["HSE06 single point with band energies (34 atoms, 16 k-points, bands at 6 k-points, spin-polarised): 2.9 min on 16 vCPUs (AMD EPYC)."]}}